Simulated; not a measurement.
{"formula": "NaCl", "space_group": "Fm-3m", "property": "the elastic constants, and the bulk, shear and Young's moduli", "method": {"name": "small strains, starting from the crystal as relaxed in vdW-DF2", "program": "VASP 6.6.1", "run_in": "vdW-DF2", "as_run": ["VASP strained the relaxed crystal, in vdW-DF2."], "in_general": "The cell is strained slightly along each independent direction, its atoms are relaxed, and the elastic constants are read from the stresses, in the ground state's own method and magnetic order. The moduli are Hill's means for a dense polycrystal at 0 K. They say how a perfect crystal gives at first, and nothing of when it yields or breaks. Our DFT code, VASP or ABINIT gives the forces and stresses, and our own scripts fit the constants to them. Outside our DFT code they also relax the atoms, and they correct VASP's stress for its cutoff."}, "notes": ["VASP strained the relaxed crystal, in vdW-DF2."], "structure": {"cell": {"a": 5.676}, "sites": [["Na", "4a", 0, 0, 0], ["Cl", "4b", 0.5, 0.5, 0.5]], "relaxed_in": "vdW-DF2", "starting_structure": "a measured one from the Crystallography Open Database"}, "values": {"bulk_modulus_in_GPa": 27, "shear_modulus_in_GPa": 16, "Young's_modulus_in_GPa": 40}, "notes_on_the_results": {"notes": ["Elastic constants in GPa (atoms relaxed under strains of about 1%): C₁₁ = 55.3, C₁₂ = 12.5, C₄₄ = 13.2.", "A polycrystal, by Hill's mean: bulk modulus 26.8 GPa, shear modulus 16.0 GPa, Young's modulus 40.1 GPa, Poisson's ratio 0.25."]}, "run_times": {"this_calculation": ["The learned potential PET-OMat, finite-difference Hessian to precondition DFT's relaxation, 2 runs (2 atoms): 1 to 2 s each on 4 vCPUs (AMD EPYC).", "VASP, vdW-DF2 relaxation in a fixed cell for the elastic constants, 2 runs (2 atoms, 7×7×7 k-mesh, 1 step): 18 to 22 s each on 16 vCPUs (AMD EPYC).", "Together these used 11 vCPU-minutes."]}}